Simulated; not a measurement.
{"formula": "ScPtIn2", "space_group": "Cmcm", "property": "plasma frequency and Fermi velocity", "method": {"name": "r²SCAN", "program": "The DFT code and BoltzTraP2 26.3.1", "known_error": "In our tests on 28 metals, its plasma frequencies missed the measured ones by 13% in the median and were mostly too high, most of all in the magnets Fe and FeSn, at 1.7 and 2.6 times the measured."}, "notes": ["BoltzTraP2 interpolated the bands from 1463 irreducible k-points. The sums over the Fermi surface are at 300 K, without spin–orbit coupling. The plasma frequency is Drude's, unscreened. All electrons are taken to have one mean free path λ, which isn't calculated. Correlations that make electrons heavier are left out."], "values": {"plasma_frequency_eV": 3.8, "rms_fermi_velocity_1e5_m_per_s": 5.28, "resistivity_times_mean_free_path_1e-16_ohm_m2": 19.2, "lowest_plasma_frequency_eV": 3.49, "highest_plasma_frequency_eV": 4.31, "resistivity_times_mean_free_path_along_best_axis_1e-16_ohm_m2": 15.5, "resistivity_times_mean_free_path_along_worst_axis_1e-16_ohm_m2": 21.9}, "structure": {"cell": {"a": 4.268, "b": 10.137, "c": 7.63}, "sites": [["Sc", "4c", 0, 0.0722, 0.25], ["Pt", "4c", 0, 0.7844, 0.25], ["In", "8f", 0, 0.3638, 0.0478]], "relaxed_in": "r²SCAN", "starting_structure": "a calculated one from the Alexandria database"}, "ground_state": {"method": "r²SCAN", "program": "dft", "energy_above_hull_meV_per_atom": 39, "magnetic_order": "none"}, "notes_on_the_results": {"notes": ["The plasma frequency is 4.31 eV along a, 3.56 along b and 3.49 along c, with a root mean square of 3.80. On their own k-mesh, these sums have 0.41 states per eV and atom at the Fermi level.", "The resistivity times λ is 15.5 × 10⁻¹⁶ Ω m² along a, 21.7 along b and 21.9 along c, with a harmonic mean of 19.2."]}, "run_times": {"this_property": ["r²SCAN single point with band energies (8 atoms, 288 k-points, bands at 90 k-points): 14 s on 4 vCPUs (AMD EPYC).", "r²SCAN single point with band energies, 6 runs (8 atoms, 288 k-points): from 10 s (bands at 228 k-points) to 33 s (bands at 1,463 k-points) on 16 vCPUs (AMD EPYC), summing to 97 s.", "BoltzTraP2, band interpolation and Boltzmann transport, 4 runs (8 atoms): from 4 s (4 bands, 90 irreducible k-points) to 13 s (5 bands, 1,463 irreducible k-points) on 4 vCPUs (AMD EPYC), summing to 29 s.", "Together these used 29 vCPU-minutes."]}}